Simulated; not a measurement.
{"formula": "NiIn2", "space_group": "Fm-3m", "property": "plasma frequency and Fermi velocity", "method": {"name": "r²SCAN", "program": "The DFT code and BoltzTraP2 26.3.1", "known_error": "In our tests on 28 metals, its plasma frequencies missed the measured ones by 13% in the median and were mostly too high, most of all in the magnets Fe and FeSn, at 1.7 and 2.6 times the measured."}, "notes": ["BoltzTraP2 interpolated the bands from 120 irreducible k-points. The sums over the Fermi surface are at 300 K, without spin–orbit coupling. The plasma frequency is Drude's, unscreened. All electrons are taken to have one mean free path λ, which isn't calculated. Correlations that make electrons heavier are left out."], "values": {"plasma_frequency_eV": 7.74, "rms_fermi_velocity_1e5_m_per_s": 10.2, "resistivity_times_mean_free_path_1e-16_ohm_m2": 8.43}, "structure": {"cell": {"a": 6.165}, "sites": [["Ni", "4a", 0, 0, 0], ["In", "8c", 0.25, 0.25, 0.25]], "relaxed_in": "r²SCAN", "starting_structure": "a calculated one from the Alexandria database"}, "ground_state": {"method": "r²SCAN", "program": "dft", "energy_above_hull_meV_per_atom": 11, "magnetic_order": "none"}, "run_times": {"this_property": ["r²SCAN single point with band energies, 3 runs (3 atoms, 9×9×9 k-mesh): from 5 s (bands at 56 k-points) to 7 s (bands at 320 k-points) on 4 vCPUs (AMD EPYC), summing to 17 s.", "BoltzTraP2, band interpolation and Boltzmann transport, 2 runs (3 atoms, 3 bands): 7 s (56 irreducible k-points) and 8 s (120 irreducible k-points) on 4 vCPUs (Intel Xeon).", "Together these used 2.1 vCPU-minutes."]}}